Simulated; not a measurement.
{"formula": "Na2ZnCl2F2", "space_group": "C2/m", "property": "relaxed structure and formation energy", "method": {"name": "r²SCAN", "program": "dft", "known_error": "On oxides and halides in our tests, it missed measured formation enthalpies by 0.07 eV per atom and volumes by 1% on average. Its competing phases and elements may have used any of our builds. Put on one zero, their energies agreed within 0.13 meV per atom in nine of ten, but about one magnetic run in fifty ended in another state."}, "notes": ["A learned potential took the relaxation's first steps, and DFT finished it. No distortion of lower symmetry was looked for, except any that an order of spins or orbitals brings, so the crystal may be unstable against one.", "The hull is built from a list of measured and predicted phases of these elements, in the same method. Most of those were relaxed by a learned potential and then loosely by DFT, which in a few left the potential's cell as it was.", "The formation energy is relative to bcc Na, hcp Zn, Cl₂ molecules and F₂ molecules.", "Our list of phases has no other structure of this formula, so none was compared.", "The gap of a halide in r²SCAN is typically 25 to 35% too narrow, by our tests."], "structure": {"cell": {"a": 11.881, "b": 3.638, "c": 6.473, "beta": 121.23}, "sites": [["Na", "4i", 0.2068, 0, 0.6701], ["Zn", "2a", 0, 0, 0], ["Cl", "4i", 0.4244, 0, 0.1721], ["F", "4i", 0.1716, 0, 0.2926]], "relaxed_in": "r²SCAN", "before_relaxation": {"source": "a calculated one from the Alexandria database", "space_group": "C2/m", "cell": {"a": 12.131, "b": 3.674, "c": 6.522, "beta": 119.54}, "sites": [["Na", "4i", 0.2133, 0, 0.6788], ["Zn", "2a", 0, 0, 0], ["Cl", "4i", 0.422, 0, 0.1678], ["F", "4i", 0.1674, 0, 0.293]]}}, "values": {"formation_energy_eV_per_atom": -2.298, "energy_above_hull_meV_per_atom": 25, "cohesive_energy_eV_per_atom": 3.44, "band_gap_eV": 5.1, "gap_is_direct": false, "least_direct_gap_eV": 5.21, "density_g_per_cm3": 3.06, "volume_Å3_per_atom": 17.09, "magnetic_order": "none", "dimensions_of_bonding": 3, "is_polar": false, "nearest_neighbours_Å": {"Zn–F": 1.93, "Na–F": 2.26, "Zn–Cl": 2.53}, "neighbours": {"Na": "3 F at 2.26 Å and 3 Cl (2 at 2.90 and 1 at 2.92 Å)", "Zn": "2 F at 1.93 Å (180° apart) and 4 Cl at 2.53 Å [ZnF₂Cl₄ octahedron]", "Cl": "2 Zn at 2.53 Å (92° apart) and 3 Na (2 at 2.90 and 1 at 2.92 Å)", "F": "1 Zn at 1.93 Å and 3 Na at 2.26 Å"}, "shortest_distances_of_other_pairs_Å": {"Na–Na": 3.4, "Na–Zn": 3.51, "Zn–Zn": 3.64}, "lowest_mixture_of_other_formulas": [{"formula": "NaZnF3", "space_group": "Pnma", "share_of_atoms": 0.476, "formation_energy_eV_per_atom": -2.77, "structure_is_from": "the Materials Project"}, {"formula": "Na2ZnCl4", "space_group": "Pnma", "share_of_atoms": 0.333, "formation_energy_eV_per_atom": -1.811, "structure_is_from": "the Materials Project"}, {"formula": "NaCl", "space_group": "Fm-3m", "share_of_atoms": 0.191, "formation_energy_eV_per_atom": -2.098, "structure_is_from": "the Materials Project"}], "energy_above_that_mixture_meV_per_atom": 25}, "notes_on_the_results": {"notes": ["Through its 3 Cl and 3 F, Na shares edges with 6 Na and 3 Zn, and corners with 3 Zn. Through its 4 Cl and 2 F, Zn shares edges with 6 Na and 2 Zn, and corners with 6 Na.", "No moments survive from a start with parallel spins.", "The band gap is indirect, from the zone-boundary point k = (1, 0, 0) to Γ. The least direct gap lies at Γ. Here k is in the reciprocal axes of the conventional cell."]}, "run_times": {"relaxation_and_ground_state": ["The learned potential PET-MAD, first guess at the structure, which DFT may not use (7 atoms): 11 s on 4 vCPUs (Intel Xeon).", "r²SCAN single point, 2 runs (7 atoms): 16 s (80 k-points, spin-polarised) and 18 s (300 k-points) on 4 vCPUs (Intel Xeon).", "r²SCAN relaxation (7 atoms, 80 k-points, 5 steps): 18 s on 4 vCPUs (Intel Xeon).", "r²SCAN single point with band energies, 2 runs (7 atoms, 80 k-points): 9 s (bands at 20 k-points) and 11 s (bands at 178 k-points) on 4 vCPUs (Intel Xeon).", "Together these used 5.5 vCPU-minutes."]}}